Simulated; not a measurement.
{"formula": "ZnInAlF6", "space_group": "Imma", "property": "phonon spectrum", "method": {"name": "harmonic phonons by finite displacements in r²SCAN", "program": "Our DFT code for the forces and phonopy 4.13 for the interpolation, with our own scripts for the force constants and sums", "known_error": "In our tests of r²SCAN, 11 of 136 crystals with a measured structure had an imaginary mode, and in 7 crystals whose lowest mode was at 20i to 73i cm⁻¹, VASP's lay within 9 cm⁻¹ of it."}, "notes": ["The force constants are from frozen waves at 5 distinct wavevectors, on a superlattice that is at least 14 Å across.", "The LO–TO splitting is from Born charges and ε∞ found by perturbation theory in our DFT code with r²SCAN.", "The optical frequencies at Γ are without the shift of the longitudinal modes.", "The zone's boundary is listed only where a wave doubles the cell.", "The dispersion's lines are in the reciprocal axes of the conventional cell, and run from Γ up to the wave that doubles the primitive cell. A point with * is interpolated, which is least sure for the lowest branches, and can make a real mode imaginary. At ζ = 0 the longitudinal modes have their shift for that direction.", "A negative frequency is an imaginary one.", "Wavevectors q are in the reciprocal axes of the conventional cell.", "The remaining notes are on the crystal's structure and ground state.", "The gap of a halide in r²SCAN is typically 25 to 35% too narrow, by our tests."], "caution": "Some of these results are doubtful; see the notes after them.", "values": {"has_imaginary_modes": true, "most_imaginary_frequency_cm-1": -45, "most_imaginary_at": "q = (0, 0, 1)", "highest_frequency_cm-1": 702, "optical_frequencies_at_gamma_cm-1": [-27, -11, 11, 42, 43, 53, 81, 91, 126, 130, 131, 137, 140, 149, 150, 157, 163, 179, 183, 205, 221, 223, 226, 233, 247, 251, 268, 283, 312, 314, 320, 326, 334, 347, 379, 383, 402, 410, 412, 428, 437, 441, 529, 567, 588, 609, 610, 614, 622, 627, 629], "highest_longitudinal_frequency_at_gamma_cm-1": 688, "frequencies_at_zone_boundary_cm-1": {"q = (0, 0, 1)": [-45, -23, -20, 29, 32, 41, 56, 68, 70, 89, 99, 115, 120, 128, 129, 142, 142, 159, 178, 187, 194, 197, 198, 214, 218, 219, 252, 264, 276, 283, 293, 314, 318, 336, 337, 340, 352, 371, 374, 387, 389, 403, 435, 456, 467, 469, 575, 577, 588, 597, 612, 637, 663, 684], "q = (1/2, 1/2, 0)": [-24, -24, 17, 17, 27, 27, 44, 44, 92, 92, 102, 102, 132, 132, 147, 147, 156, 156, 160, 160, 186, 186, 217, 217, 234, 234, 252, 252, 271, 271, 291, 291, 317, 317, 333, 333, 385, 385, 391, 391, 430, 430, 452, 452, 460, 460, 513, 513, 621, 621, 645, 645, 657, 657], "q = (0, 1/2, 1/2)": [-22, -14, 22, 36, 39, 50, 61, 63, 66, 76, 90, 117, 124, 129, 130, 145, 148, 161, 170, 182, 182, 203, 206, 211, 225, 233, 243, 252, 265, 273, 275, 315, 318, 319, 321, 348, 359, 362, 391, 394, 414, 414, 424, 455, 469, 490, 568, 585, 592, 611, 615, 624, 632, 702], "q = (1/2, 0, 1/2)": [-7, 16, 24, 24, 39, 42, 55, 66, 67, 89, 103, 111, 115, 120, 135, 145, 146, 161, 169, 175, 188, 191, 208, 209, 209, 232, 242, 270, 272, 296, 301, 303, 318, 319, 339, 340, 351, 386, 389, 394, 410, 434, 446, 461, 466, 475, 509, 512, 618, 621, 639, 647, 655, 666]}, "dispersion_cm-1": {"(ζ, 0, 0)": {"ζ = 0": [-11, 0, 0, 0, 11, 42, 43, 52, 53, 81, 91, 126, 131, 131, 137, 140, 149, 150, 157, 163, 183, 191, 205, 221, 223, 226, 233, 250, 251, 268, 283, 312, 320, 326, 334, 340, 347, 379, 402, 410, 413, 428, 437, 440, 441, 529, 567, 588, 610, 614, 622, 627, 629, 651], "ζ = 1/2*": [-16, 12, 19, 34, 38, 45, 64, 80, 81, 82, 83, 87, 120, 122, 139, 144, 147, 157, 179, 183, 189, 190, 200, 201, 209, 239, 246, 255, 284, 287, 304, 309, 315, 316, 337, 340, 355, 384, 390, 390, 416, 432, 440, 444, 467, 498, 499, 533, 600, 606, 647, 653, 655, 668], "ζ = 1": [-45, -23, -20, 29, 32, 41, 56, 68, 70, 89, 99, 115, 120, 128, 129, 142, 142, 159, 178, 187, 194, 197, 198, 214, 218, 219, 252, 264, 276, 283, 293, 314, 318, 336, 337, 340, 352, 371, 374, 387, 389, 403, 435, 456, 467, 469, 575, 577, 588, 597, 612, 637, 663, 684]}, "(0, ζ, 0)": {"ζ = 0": [-27, -11, 0, 0, 0, 42, 43, 53, 59, 81, 91, 130, 131, 137, 138, 140, 149, 150, 163, 179, 183, 184, 217, 221, 223, 226, 233, 247, 251, 270, 283, 312, 314, 320, 326, 334, 347, 379, 383, 410, 412, 413, 428, 437, 462, 529, 567, 588, 609, 610, 622, 627, 629, 688], "ζ = 1/2*": [-22, -14, 35, 38, 39, 48, 49, 63, 77, 91, 92, 106, 114, 131, 137, 138, 154, 154, 178, 179, 185, 199, 206, 212, 218, 239, 250, 253, 262, 263, 275, 314, 317, 317, 318, 347, 364, 365, 383, 405, 406, 415, 442, 454, 455, 474, 568, 580, 603, 611, 613, 633, 651, 681], "ζ = 1": [-45, -23, -20, 29, 32, 41, 56, 68, 70, 89, 99, 115, 120, 128, 129, 142, 142, 159, 178, 187, 194, 197, 198, 214, 218, 219, 252, 264, 276, 283, 293, 314, 318, 336, 337, 340, 352, 371, 374, 387, 389, 403, 435, 456, 467, 469, 575, 577, 588, 597, 612, 637, 663, 684]}, "(0, 0, ζ)": {"ζ = 0": [-27, -11, 0, 0, 0, 11, 42, 53, 69, 81, 91, 126, 130, 131, 137, 140, 149, 150, 157, 163, 179, 205, 210, 221, 223, 226, 233, 247, 252, 268, 312, 314, 320, 326, 326, 347, 352, 379, 383, 402, 410, 413, 428, 437, 441, 529, 573, 588, 609, 614, 622, 627, 629, 674], "ζ = 1/2*": [-23, -18, 21, 32, 33, 41, 52, 62, 65, 77, 101, 105, 114, 129, 135, 140, 148, 150, 170, 180, 196, 204, 207, 209, 216, 216, 254, 260, 261, 263, 312, 316, 317, 330, 337, 345, 352, 368, 374, 398, 403, 409, 437, 443, 453, 489, 573, 584, 603, 614, 616, 633, 645, 679], "ζ = 1": [-45, -23, -20, 29, 32, 41, 56, 68, 70, 89, 99, 115, 120, 128, 129, 142, 142, 159, 178, 187, 194, 197, 198, 214, 218, 219, 252, 264, 276, 283, 293, 314, 318, 336, 337, 340, 352, 371, 374, 387, 389, 403, 435, 456, 467, 469, 575, 577, 588, 597, 612, 637, 663, 684]}}, "density_of_states": {"bin_width_cm-1": 40, "percent_of_modes": [7, 7, 6, 10, 7, 8, 7, 6, 6, 6, 6, 5, 2, 2, 2, 5, 5, 1], "percent_imaginary": 2.9}, "mean_frequency_cm-1": null, "zero_point_energy_meV_per_atom": null, "vibrational_entropy_J_per_K_mol_atoms": null, "isochoric_heat_capacity_J_per_K_mol_atoms": null}, "structure": {"cell": {"a": 7.051, "b": 7.157, "c": 10.034}, "sites": [["Zn", "4a", 0, 0, 0], ["In", "4e", 0, 0.25, 0.6594], ["Al", "4c", 0.25, 0.25, 0.25], ["F", "4e", 0, 0.25, 0.2958], ["F", "4e", 0, 0.25, 0.9063], ["F", "16j", 0.2085, 0.0708, 0.1286]], "relaxed_in": "r²SCAN", "starting_structure": "a calculated one from the Alexandria database"}, "ground_state": {"method": "r²SCAN", "program": "our DFT code", "energy_above_hull_meV_per_atom": 15, "magnetic_order": "none"}, "notes_on_the_results": {"notes": ["There are imaginary modes at 5 of the 5 wavevectors that were calculated. The lowest calculated mode is 45i cm⁻¹ at the zone-boundary point q = (0, 0, 1). It has 85% of its kinetic energy on F and 15% on Zn. F moves furthest. So the crystal would distort at 0 K, unless zero-point motion prevents it. Heat can make such a structure stable, which harmonic phonons can't show.", "The sums over the modes don't count as values, since they need every mode to be real. With every imaginary mode, which is 2.9% of all, taken as a real one of the same size, the sums over the zone give a mean frequency of 280 cm⁻¹, a zero-point energy of 52.1 meV per atom, and at 298 K an entropy of 28.7 and a heat capacity of 20.7 J/(K·mol of atoms)."]}, "run_times": {"this_property": ["Our DFT code, r²SCAN single point, 23 runs (18 atoms, 4×4×4 k-mesh): 16 to 30 s each on 4 vCPUs (AMD EPYC), summing to 9.8 min.", "Our DFT code, r²SCAN single point, 56 runs (36 atoms, 32 k-points): 8 to 18 s each on 16 vCPUs (AMD EPYC), summing to 14 min.", "Our DFT code, r²SCAN DFPT permittivity and Born charges with their ground state (18 atoms, 48 k-points, further k-points of its own for the field's response): 12 s on 16 vCPUs (AMD EPYC).", "phonopy, phonon spectrum and thermal properties from given force constants (18 atoms): 5 s on 4 vCPUs (AMD EPYC).", "phonopy, phonon density of states from given force constants (18 atoms): 3 s on 4 vCPUs (AMD EPYC).", "phonopy, phonon dispersion from given force constants (18 atoms): 2 s on 4 vCPUs (AMD EPYC).", "Together these used 4.6 vCPU-hours."]}}